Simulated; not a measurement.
{"formula": "BaYAu", "space_group": "P4/nmm", "property": "optical response and colour of a metal", "method": {"name": "r²SCAN", "program": "dft", "known_error": "In our tests on 21 metals, its reflectance near 633 nm missed the measured one by 4 percentage points in the median, but by 19 to 28 in copper, TiN and AuAl₂, and in an earlier test by 38 in VN."}, "notes": ["The spectrum is that of independent particles, without local fields or spin–orbit coupling. The free electrons' damping isn't calculated, but taken as 0.1 eV. The transitions between bands are smeared by 0.1 eV, and their lifetimes, which would smooth peaks and dips, are left out.", "A reflectance is a flat surface's at normal incidence, and the colour is that of its mirror reflection in daylight. They and ε are means over polarisations. The film is free-standing and has that mean ε, and the sunlight is AM1.5G. The sphere is far smaller than the wavelength, and a value for a range is a mean over photon energy. The dip is the lowest clear local minimum from 390 to 750 nm, and its place is only rough.", "r²SCAN puts the filled d bands of Au too high, so any transitions from them begin too low, in a true metal by some tenths of an eV.", "The lowest plasmon is taken as the first energy at which ε₁ rises through zero with an ε₂ under 2, or under 5 if that zero is sharp. The strongest peak of energy loss can lie far higher."], "values": {"unscreened_plasma_energy_of_free_electrons_eV": 2.9, "least_unscreened_plasma_energy_over_polarisations_eV": 2.79, "polarisation_of_plasmon_and_onset": "along c", "lowest_plasmon_eV": 5.81, "interband_onset_eV": null, "reflectance_percent": {"450 nm": 48, "550 nm": 45, "633 nm": 50, "650 nm": 53}, "permittivity_at_633_nm": {"ε1": -3.0, "ε2": 10}, "dip_in_reflectance": {"wavelength_nm": 580, "reflectance_percent": 42}, "interband_ε2": {"0.5 eV": 32, "0.75 eV": 16, "1 eV": 12, "1.25 eV": 20, "1.5 eV": 25, "2 eV": 9.8, "3 eV": 6.6, "5 eV": 6.0}, "plasmonic_quality_−ε1/ε2_at_633_nm": 0.29, "colour_CIELAB": {"L*": 73, "a*": 1, "b*": -4, "C*": 4}, "sunlight_absorbed_by_an_opaque_piece_percent": 48, "daylight_through_a_10_nm_film_percent": 37, "width_of_hyperbolic_range_eV": 0.0, "absorption_of_a_small_sphere_in_water_um2_per_um3": {"400 to 700 nm": 26, "700 to 1350 nm": 6.4}, "mean_interband_ε2_from_800_to_2500_nm": 19}, "structure": {"origin_choice": 2, "cell": {"a": 5.134, "c": 7.703}, "sites": [["Ba", "2c", 0.25, 0.25, 0.3847], ["Y", "2a", 0.75, 0.25, 0], ["Au", "2c", 0.25, 0.25, 0.8156]], "relaxed_in": "r²SCAN", "starting_structure": "a calculated one from the Alexandria database"}, "ground_state": {"method": "r²SCAN", "program": "dft", "energy_above_hull_meV_per_atom": 60, "magnetic_order": "none"}, "notes_on_the_results": {"notes": ["The free electrons' plasma energy is 2.90 eV (2.8 across c and 3.1 along c). The plasmon is given for light polarised along c, where the crystal conducts best. That polarisation's ε₁ first rises through zero at 0.96 eV, but with an ε₂ of 11 that is too damped to count as a plasmon. The lowest zero that is sharp, or has little loss, is the plasmon at 5.81 eV. By axis, the lowest plasmons are: 4.01 eV (a zero at 0.87 eV is too damped) across c and 5.81 eV (a zero at 0.96 eV is too damped) along c.", "Up to 8 eV, the mean ε₂ of the transitions between bands has local peaks of 25 at 1.4 eV, 6.2 at 5.1 eV and 4.4 at 6.8 eV. For light polarised along c, the ε₂ of the transitions between bands is already over 1 at 0.3 eV, the lowest energy that is looked at, so no onset is given. A clear window, in which it stays under 1 just above the plasmon, is looked for only where the plasmon lies under 5 eV.", "At 633 nm, depending on the polarisation, it reflects 49% across c and 52% along c, a contrast of 3 points.", "Between 0.5 and 5 eV, a small sphere of it in water absorbs with its most prominent peak at 3.64 eV, where its cross-section for each volume is 76 μm² per μm³ and ε is −1.9 + 3.9i for the polarisation that absorbs most. The sphere's plasmon needs ε₁ near −3.5 and a small ε₂.", "From 2.07 eV to 2.41 eV, ε₁ is negative for one polarisation and positive for another, and that is the widest of several such stretches. But to count as hyperbolic it has to be larger in size than ε₂ in both, and no such range is 0.05 eV wide. Within that stretch it comes nearest at 2.24 eV, where ε is 2.9 + 11i across c and −3.2 + 13i along c."]}, "run_times": {"this_property": ["r²SCAN single point with independent-particle optics (6 atoms, 294 k-points, 147-point k-mesh for the optics, 116 bands, k·p interpolation between the k-points): 42 s on 4 vCPUs (AMD EPYC)."]}}